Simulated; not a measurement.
{"formula": "LaRhGa5", "space_group": "P4/mmm", "property": "orbital make-up of the electronic states", "method": {"name": "r²SCAN, with Löwdin's projections of the states", "program": "our DFT code", "known_error": "In our tests on 61 crystals, our DFT code and VASP agreed within 0.05 eV on a centre and 1 point on a share nine times in ten, but another choice of orbitals often changes a share by 10 to 60% of itself, and typically moves a centre by 0.1 eV, or by 0.3 for an early metal's d and 0.7 for a metal's p."}, "notes": ["Our DFT code projects the states on free atoms' orbitals, made orthogonal by Löwdin's method, and our own script averages over energy, so counts and shares are approximate.", "A shell's centre is the mean energy of the middle 80% of its filled states, over all its element's atoms, and its marks are the means around their 10% and 90% points. Its count includes its share of the bonds, so a formally empty shell has one too.", "Energies are from the Fermi level, and states are counted down to −12 eV, or −17 for La 5d, Ga 4s and Ga 4p. A shell may have gaps between its marks, so its centre is a mean and needn't be a level. Weight in a distant band can pull a mark far out, and the centre too.", "Densities of states are of both spins, and are converged to about 5%, except beside narrow peaks and in dips. Those at the Fermi level are averaged over about 0.1 eV, so beside a steep edge they take in its tail.", "The rest of the states lies in shells that aren't named, such as most elements' outer s, or in no orbital, as between the atoms. Most metals' empty p shells aren't projected on, so their neighbours' counts and shares take in part of that weight.", "The d shell of La is wide enough to take in part of the neighbours' states, so its weight in the filled states and at the Fermi level can be too high.", "The f shell of La is empty in the free atom, so its count is mixed in from other states, and its weight in the filled states and at the Fermi level depends much on the projection."], "values": {"filled_shells": {"La 5d": {"electrons_per_atom": 2.6, "centre_eV": -2.77, "lower_mark_eV": -6.8, "upper_mark_eV": -0.7}, "La 4f": {"electrons_per_atom": 0.2, "centre_eV": -1.52, "lower_mark_eV": -4.7, "upper_mark_eV": -0.2}, "Rh 4d": {"electrons_per_atom": 8.3, "centre_eV": -3.0, "lower_mark_eV": -5.1, "upper_mark_eV": -1.4}, "Ga 4s": {"electrons_per_atom": 1.1, "centre_eV": -6.23, "lower_mark_eV": -8.9, "upper_mark_eV": -2.7}, "Ga 4p": {"electrons_per_atom": 1.9, "centre_eV": -3.31, "lower_mark_eV": -8.9, "upper_mark_eV": -0.8}}, "states_at_the_fermi_level_per_eV_per_atom": 0.3, "mean_states_per_eV_per_atom_in_ranges_from_the_fermi_level": {"−1.5 to 0 eV": 0.47, "−0.3 to 0 eV": 0.29, "0 to 0.3 eV": 0.32, "0 to 1.5 eV": 0.38}, "shares_at_the_fermi_level_percent": {"Ga 4p": 50, "La 5d": 15, "Rh 4d": 14, "Ga 4s": 12, "La 4f": 6, "the rest": 3}, "states_at_the_fermi_level_per_eV_per_atom_of_its_element": {"La 5d": 0.3, "La 4f": 0.12, "Rh 4d": 0.3, "Ga 4s": 0.05, "Ga 4p": 0.21}}, "structure": {"cell": {"a": 4.398, "c": 7.03}, "sites": [["La", "1a", 0, 0, 0], ["Rh", "1b", 0, 0, 0.5], ["Ga", "1c", 0.5, 0.5, 0], ["Ga", "4i", 0, 0.5, 0.3133]], "relaxed_in": "r²SCAN", "starting_structure": "a calculated one from the Open Quantum Materials Database"}, "ground_state": {"method": "r²SCAN", "program": "our DFT code", "energy_above_hull_meV_per_atom": 73, "magnetic_order": "none"}, "notes_on_the_results": {"notes": ["Within 1.5 eV of the Fermi level the density of states, per eV and atom and averaged over about 0.1 eV, is highest (0.81) at the lower end of that range. Within 1.5 eV of the Fermi level it is lowest (0.27) at +1.45 eV."]}, "run_times": {"this_property": ["Our DFT code, r²SCAN single point with density of states (7 atoms, 320 k-points, 2,250-point k-mesh for the density of states): 40 s on 4 vCPUs (AMD EPYC)."]}}